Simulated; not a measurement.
{"formula": "MoF5", "space_group": "C2/c", "property": "relaxed structure and formation energy", "method": {"name": "r²SCAN+U+rVV10 (U = 2.7 eV on Mo)", "program": "dft", "known_error": "On oxides and halides with a U in our tests, it missed measured formation enthalpies by 0.03 eV per atom and volumes by 2% on average; but in 131 F-rich crystals, r²SCAN+rVV10, mostly without a U, made every volume smaller than the measured one, by 6% on average. Its competing phases and elements may have used any of our builds. Put on one zero, their energies agreed within 0.13 meV per atom in nine of ten, but about one magnetic run in fifty ended in another state."}, "notes": ["The hull is built from a list of measured and predicted phases of these elements, in the same method. Most of those were relaxed by a learned potential and then loosely by DFT, which in a few left the potential's cell as it was.", "The energies of the metals with a U, and of O₂, F₂ and Cl₂, each have a shift that is fitted to measured formation enthalpies.", "In our tests on fluorides of Cr and Co, the method favoured the metal's higher valence by about 0.2 eV per metal atom, which bears on the energy above the hull.", "A label such as F1 counts that element's sites, in the structure's order.", "The formation energy is relative to Mo's fitted energy and F₂'s fitted energy.", "r²SCAN+U+rVV10 can choose the wrong magnetic order, or give one to a crystal that really has none.", "A U can give moments to a compound with one d electron that really has none, as it does the metal SrVO₃, and VO₂, whose ions really pair."], "caution": "Some of these results are doubtful; see the notes after them.", "values": {"formation_energy_eV_per_atom": -2.555, "energy_above_hull_meV_per_atom": 61, "band_gap_eV": 1.42, "gap_is_direct": false, "least_direct_gap_eV": 1.5, "density_g_per_cm3": 3.89, "volume_Å3_per_atom": 13.58, "magnetic_order": "ferromagnetic", "kind_of_order_is_decided_in_this_method": false, "net_moment_μB_per_formula_unit": 1.0, "dimensions_of_bonding": 1, "is_polar": false, "nearest_neighbours_Å": {"Mo–F": 1.84}, "neighbours": {"Mo": "6 F (2 at 1.84, 2 at 1.85 and 2 at 2.01 Å) [MoF₆ octahedron]", "F1": "2 Mo at 2.01 Å (139° apart)", "F2": "1 Mo at 1.85 Å", "F3": "1 Mo at 1.84 Å"}, "shortest_distances_of_other_pairs_Å": {"Mo–Mo": 3.77}, "lowest_mixture_of_other_formulas": [{"formula": "MoF6", "space_group": "Pnma", "share_of_atoms": 0.778, "formation_energy_eV_per_atom": -2.56, "structure_is_from": "the Materials Project"}, {"formula": "MoF3", "space_group": "R-3c", "share_of_atoms": 0.222, "formation_energy_eV_per_atom": -2.793, "structure_is_from": "the Materials Project"}], "energy_above_that_mixture_meV_per_atom": 56}, "measured": ["Measured on MoF5 (monoclinic, C2/m): density 3.5 g/cm³ (298 K).", "Measured on MoF5 (C2/m): density 3.5 g/cm³.", "Measured on MoF5 (C2/m): formation enthalpy -1385 kJ/mol, or -2.392 eV/atom.", "Measured on MoF5 (monoclinic, C2/m): formation enthalpy -1387.4 kJ/mol (298 K).", "Measured on MoF5 (C2/m): formation enthalpy -1385 kJ/mol.", "Measured on MoF5 (C2/m): volume 14.65 Å³/atom (diffraction)."], "structure": {"cell": {"a": 5.181, "b": 9.119, "c": 7.228, "beta": 107.35}, "sites": [["Mo", "4c", 0.25, 0.25, 0], ["F", "4e", 0, 0.6724, 0.25], ["F", "8f", 0.0366, 0.1537, 0.4509], ["F", "8f", 0.1742, 0.4056, 0.1377]], "relaxed_in": "r²SCAN+U+rVV10 (U = 2.7 eV on Mo)", "before_relaxation": {"source": "a calculated one from the Materials Project", "space_group": "P2_1/c", "cell": {"a": 5.048, "b": 9.714, "c": 7.792, "beta": 112.74}, "sites": [["Mo", "4e", 0.1116, 0.2478, 0.3998], ["F", "4e", 0.0934, 0.5888, 0.187], ["F", "4e", 0.1074, 0.2051, 0.6514], ["F", "4e", 0.2342, 0.6571, 0.6611], ["F", "4e", 0.3206, 0.1006, 0.0112], ["F", "4e", 0.4542, 0.1516, 0.4529]]}}, "notes_on_the_results": {"notes": ["DFT reaches this structure both by itself and after a learned potential has taken the relaxation's first steps. No distortion of lower symmetry was looked for, except any that an order of spins or orbitals brings, so the crystal may be unstable against one.", "The crystal's relaxation began in space group P2_1/c with 24 atoms in the primitive cell, and ended within 0.03 Å of the higher symmetry of space group C2/c.", "Through its 6 F, Mo shares corners with 2 Mo (Mo–F–Mo 139°).", "The strongest bonds, judged by their lengths, form chains, and the shortest contact between those is F–F at 2.75 Å.", "The crystal lies 61 meV per atom above another structure of this formula, one from the Materials Project in space group C2/m. That structure has a formation energy of −2.616 eV per atom and 13.3 Å³ per atom, and is listed with 24 atoms in its primitive cell. On its own mesh of k-points, that structure's gap is 1.8 eV in r²SCAN+U+rVV10 (a full calculation may find another magnetic order, and a gap that differs by about 1 eV). The Materials Project or the COD lists a sample in that space group.", "The magnetic order is undecided, since the lowest states are too close to rank with confidence.", "Occupations of the d shells' natural orbitals, out of 1 for each spin, with U = 2.7 eV on Mo: Mo, majority 0.97, 0.36, 0.32, 0.29, 0.28 and minority 0.34, 0.29, 0.28, 0.25, 0.19.", "The electrons with a U may settle in several states, and this is the lowest that a search found in this cell.", "The band gap is indirect, from a point near k = (0.52, 0.06, 0.24) to Γ. Both edges of the gap belong to the majority spin. The least direct gap within one spin lies at a point near k = (0.51, 0.01, −0.53). Here k is in the reciprocal axes of the conventional cell.", "The gap in r²SCAN+U+rVV10 may be too narrow, but a U on Mo or W can also open a gap in a crystal that is really a metal."]}, "run_times": {"relaxation_and_ground_state": ["The learned potential PET-MAD, first guess at the structure, which DFT may not use (24 atoms): 16 s on 4 vCPUs (AMD EPYC).", "r²SCAN+U+rVV10 single point, 21 runs (spin-polarised): from 8 s (24 atoms, 24 k-points, light settings) to 26 s (48 atoms, 12 k-points, light settings) on 16 vCPUs, summing to 5.2 min.", "r²SCAN+U+rVV10 single point, 5 runs (24 atoms, 20 k-points, light settings): from 7 s to 38 s (spin-polarised) on 4 vCPUs (Intel Xeon), summing to 1.7 min.", "r²SCAN+U+rVV10 search for the lowest filling of the orbitals, 3 runs (24 atoms, spin-polarised, light settings): from 26 s to 4.1 min (both of those: 12 k-points) on 4 vCPUs, summing to 8.2 min.", "r²SCAN+U+rVV10 relaxation, 15 runs (spin-polarised): from 9 s (24 atoms, 20 k-points, 2 steps) to 91 s (24 atoms, 36 k-points, 7 steps) on 16 vCPUs, summing to 10 min.", "r²SCAN+U+rVV10 single point with band energies, 2 runs (12 atoms, 245 k-points, spin-polarised): 12 s (bands at 128 k-points) and 12 s (bands at 45 k-points) on 16 vCPUs.", "Together these used 4.9 vCPU-hours."]}}